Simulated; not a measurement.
{"film": "amorphous SiBCN with 8% H", "gas": "H₂", "bond": "Si–C", "reaction": "Si–C + H₂ → Si–H + H–C", "method": "Plane-wave PAW DFT in VASP 6.6.1, at Γ, in fixed periodic cells with one molecule and no spin. The learned potential PET-MAD, with D3(BJ), proposed paths from each bond's roomiest sides, chose the bonds that DFT repeats, and chose the optimiser's steps. r²SCAN+rVV10 converged every minimum and saddle on its own forces at 400 eV, and relaxed down both sides of each saddle. Vibrations, and the energies that an outcome or a doubt quotes, are also at those settings. The other energies are single points at those structures, at 600 eV and with harder PAW datasets for most non-metals, in r²SCAN+rVV10, r²SCAN, rev-vdW-DF2 and PBE0-D3(BJ), of which the last three may prefer other structures. The top and the products were also tried as a triplet and with opposed spins, in r²SCAN+rVV10.", "cells": "The film is modelled by 5 periodic cells, with no surface, which were chosen from 12 for a low energy and a wide gap. Each was built from chosen groups, with no dangling bond, by Wooten, Winer and Weaire's bond switching on our own rough springs, at a chosen 2.3 g/cm³, so its chemistry is assumed, and a deposited film has more defects. The learned potential PET-MAD-S 1.6 then relaxed each, with or without a brief anneal, and kept whichever of 20 or more local disturbances lowered it, and r²SCAN+rVV10 relaxed it to zero stress. Relaxing them broke a few bonds in four of the five, so their gaps and their easiest reactions may be those of defects. This record uses 3 of them, with their atoms relaxed again in VASP.", "atoms_in_a_cell": {"Si": 28, "B": 24, "N": 54, "C": 8, "H": 10}, "check_against_measurements": "These reactions missed our check against the literature, which is thin, and covers only H₂O and H₂ at Si–O, Ge–O, Si–Si and Si–N. With zero-point energies, r²SCAN+rVV10's lowest energies of reaction were 0.5 to 1.6 eV under four measured enthalpies, in silica, a sodium silicate and amorphous silicon, with one sign right. That mean error of 1.1 eV, or 530% of their size, misses both our first mark of 35% and the looser 0.3 eV that replaced it. Looking afterwards, we found each measured value between our lowest and typical ones, so these quickly made cells' most strained bonds are probably weaker than those that such measurements see. Only two of three measured orders were right, as H₂ came out harder to free from silicon than from its nitride. Two barriers met their mark of 25% on average, which says little: H₂'s release from silicon was 36% too high, and SiO₂'s typical barrier for H₂O matched a value that a model only extrapolates from the growth of cracks.", "known_errors": "In 14 such reactions of small molecules, all four functionals put the top too low against CCSD(T), by 0.16 to 0.23 eV on average (12 to 18%). So their agreement doesn't bound the error, and a rate may be 10³ to 10⁴ times too high at 25 °C, though tunnelling would raise the true one. Their energies of reaction were 0.03 to 0.05 eV off (4 to 8%). At 26 bonds in films, none of them a sulphide or selenide, our second DFT code agreed in r²SCAN+rVV10 to about 0.01 eV (1 to 2%). So did a 2×2×2 mesh, but for In₂O₃ and silicon's Si–Si, where it was 0.05 to 0.08 eV higher (3 to 13%). The search can miss the molecule's lowest pose near a bond, which leaves a barrier too low. The rest is by the learned potential. In a cell twice as wide, tops moved by 0.05 eV on average (3%) and products by 0.08 eV (13%), mostly down. The choice of random bonds leaves a typical value unsure by about 0.2 eV (11% of a top, and 27% of an energy of reaction), and a lowest value depends on these cells' few most strained bonds. In eight cases of silicon's compounds with no metal, a search with twice the effort moved no lowest or median top or energy of reaction by over 0.07 eV (7% of their mean size).", "definitions": "The molecule H–Y splits across one of the film's bonds M–X, to give M–Y and X–H. Here M is Si, X is C, and Y is the molecule's other H. Energies over the free gas include the strain of making room in a cell of fixed volume, which a surface would spare, and which can outweigh the bonds' own energies in a dense film or for a large molecule. The molecule reacts alone, inside the film. A second molecule, a surface, a charge or a radical can lower the barrier greatly. Other reactions, as where H goes to an atom that isn't bonded to M, weren't searched, and may be easier or end lower. These products too may lie lower once they have moved further apart. The top is the path's highest saddle, and the barrier counts from the lowest minimum found before it, which is usually the intact molecule near the bond or bound to M. Its way through the film to that minimum isn't included, and may be the slower step. The potential also proposed other forms of the molecule and of the products near the path's two ends, and the ways between those and the path weren't followed. The energy of reaction is that of the products' lowest form found. Where the film relaxed lower once the gas was taken away, energies count from that. Rates are for one bond, by harmonic transition-state theory, with no tunnelling or back reaction. Only the molecule, M, X and X's own H vibrate, none more softly than 60 cm⁻¹. A prefactor goes with the barrier as given, and so holds the zero-point term. The rate at 1 bar is the rate once there times the chance that a molecule is there, in equilibrium with an ideal gas, and free energies have each gas at 1 bar. The film needn't last at these temperatures.", "search": "The cells have 52 such bonds. The potential searched 24 at random, and 24 more whose tops or products were their cell's lowest in a quicker look at the rest. At the random ones it found a saddle at 11, other bonds reacting too or instead at 6, products that didn't last at 4, no path at 2 and the molecule splitting at another bond first at 1. Those counts aren't DFT's.", "summary_eV": {"the lowest top over the free gas": {"r²SCAN+rVV10": 0.81, "r²SCAN": 0.91, "rev-vdW-DF2": 0.87, "PBE0-D3(BJ)": 0.79, "note": "M and X stay bonded."}, "the barrier at the bond with the lowest top": {"r²SCAN+rVV10": 0.95, "r²SCAN": 0.94, "rev-vdW-DF2": 1.01, "PBE0-D3(BJ)": 0.95, "note": "M and X stay bonded."}, "the lowest energy of reaction": {"r²SCAN+rVV10": -2.02, "r²SCAN": -1.93, "rev-vdW-DF2": -1.98, "PBE0-D3(BJ)": -2.18, "note": "M and X stay bonded."}, "a typical top over the free gas": {"r²SCAN+rVV10": 3.03, "r²SCAN": 3.13, "rev-vdW-DF2": 2.99, "PBE0-D3(BJ)": 2.91, "note": "It's over 3 bonds. The potential found a path of this reaction's own at only 11 of 24 random bonds."}, "a typical barrier": {"r²SCAN+rVV10": 1.54, "r²SCAN": 1.53, "rev-vdW-DF2": 1.53, "PBE0-D3(BJ)": 1.54, "note": "It's over 3 bonds. The potential found a path of this reaction's own at only 11 of 24 random bonds."}, "a typical energy of reaction": {"r²SCAN+rVV10": 0.91, "r²SCAN": 1.01, "rev-vdW-DF2": 0.93, "PBE0-D3(BJ)": 0.72, "note": "It's over 3 bonds. The potential found a path of this reaction's own at only 11 of 24 random bonds."}}, "methods_agree_on": {"the sign of the lowest energy of reaction": true, "the sign of a typical energy of reaction": true, "the order of the bonds' tops": true, "the order of their energies of reaction": true}, "bonds": [{"cell": 1, "atoms_M_and_X": [3, 99], "chosen_for": "being typical", "outcome": "The path has one saddle.", "over_the_free_gas_and_the_bare_film_eV": {"before the top": {"r²SCAN+rVV10": 2.57, "r²SCAN": 2.67, "rev-vdW-DF2": 2.52, "PBE0-D3(BJ)": 2.4}, "top": {"r²SCAN+rVV10": 2.76, "r²SCAN": 2.86, "rev-vdW-DF2": 2.71, "PBE0-D3(BJ)": 2.55}, "products": {"r²SCAN+rVV10": 0.67, "r²SCAN": 0.74, "rev-vdW-DF2": 0.63, "PBE0-D3(BJ)": 0.31}}, "barrier_eV": {"r²SCAN+rVV10": 0.19, "r²SCAN": 0.19, "rev-vdW-DF2": 0.18, "PBE0-D3(BJ)": 0.15}, "r²SCAN+rVV10": {"zero-point_energies_to_add_eV": {"before the top": 0.26, "top": 0.2, "products": 0.32}, "top's_imaginary_wavenumber_with_the_rest_of_the_film_held_per_cm": 378, "bare_film": {"M's_neighbours_Å": "N 1.71, N 1.76, N 1.77, C 1.96", "X's_neighbours_Å": "B 1.64, Si 1.87, Si 1.96, Si 1.96", "angles_at_X_from_M_degrees": [80, 108, 134], "distances_Å": {"M–X": 1.96}, "Bader_charges": {"M": 2.97, "X": -2.66}, "gap_at_Γ_eV": {"r²SCAN+rVV10": 2.67, "PBE0-D3(BJ)": 4.09}}, "before the top": {"distances_Å": {"M–X": 2.01, "M–Y": 1.89, "Y–H": 0.76, "X–H": 1.79}, "Bader_charges": {"M": 3.0, "X": -2.65, "Y": -0.09, "H": -0.06}, "Y's_neighbours_Å": "H 0.76", "gap_at_Γ_eV": {"r²SCAN+rVV10": 2.67, "PBE0-D3(BJ)": 4.11}}, "top": {"distances_Å": {"M–X": 2.33, "M–Y": 1.71, "Y–H": 0.85, "X–H": 1.55}, "Bader_charges": {"M": 3.01, "X": -2.5, "Y": -0.37, "H": 0.08}, "other_bonds_changed": {"made": {"Si(M)–H(H)": 1}}, "gap_at_Γ_eV": {"r²SCAN+rVV10": 2.86, "PBE0-D3(BJ)": 4.38}}, "products": {"distances_Å": {"M–X": 3.12, "M–Y": 1.46, "Y–H": 1.35, "X–H": 1.1}, "Bader_charges": {"M": 3.0, "X": -2.16, "Y": -0.7, "H": 0.08}, "Y's_neighbours_Å": "Si 1.46", "other_bonds_changed": {"made": {"Si–C": 1, "B–N": 1}}, "gap_at_Γ_eV": {"r²SCAN+rVV10": 2.48, "PBE0-D3(BJ)": 3.9}}, "atoms_about_M_at_the_top_Å": "Si(M) 0.00 0.00 0.00; H(H) 0.93 0.83 -1.16; N -1.46 0.01 -0.87; H(Y) 0.36 1.41 -0.90; N 0.23 1.12 1.33; N 0.22 -1.62 0.63; C(X) 1.82 -0.42 -1.39; Si 1.57 -1.96 -0.46; B -0.03 -1.88 1.95; Si 0.10 2.75 0.58; Si -1.91 1.46 -1.57; N -0.34 -1.71 -2.47; N -0.95 2.83 -1.00; Si 1.04 -0.79 -3.07; B 3.23 0.33 -1.34; C 1.74 3.20 -0.07; N 2.87 -2.24 0.53; B 2.17 2.58 -1.53; N 1.32 -3.26 -1.50; H 0.88 2.06 -3.10; N 1.13 2.85 -2.50; B 0.07 3.56 -1.80; N 0.33 0.59 -3.99; N 3.36 1.73 -1.82; H 4.04 -1.46 -1.25; N 4.39 -0.51 -1.13", "rates": {"25 °C": {"log10_prefactor_per_s": 13.7, "log10_rate_once_there_per_s": 10.5, "log10_rate_at_1_bar_per_s": -42.5, "its_range_over_the_methods": [-44.1, -38.9], "free_energy_of_reaction_eV": 1.3}, "400 °C": {"log10_prefactor_per_s": 13.4, "log10_rate_once_there_per_s": 11.9, "log10_rate_at_1_bar_per_s": -15.4, "its_range_over_the_methods": [-16.1, -13.8], "free_energy_of_reaction_eV": 1.83}, "900 °C": {"log10_prefactor_per_s": 13.2, "log10_rate_once_there_per_s": 12.4, "log10_rate_at_1_bar_per_s": -6.2, "its_range_over_the_methods": [-6.6, -5.3], "free_energy_of_reaction_eV": 2.55}}}}, {"cell": 1, "atoms_M_and_X": [4, 104], "chosen_for": "a low top and low products", "outcome": "The path has one saddle. M and X stay bonded in the products.", "over_the_free_gas_and_the_bare_film_eV": {"before the top": {"r²SCAN+rVV10": -0.14, "r²SCAN": -0.03, "rev-vdW-DF2": -0.14, "PBE0-D3(BJ)": -0.16}, "top": {"r²SCAN+rVV10": 0.81, "r²SCAN": 0.91, "rev-vdW-DF2": 0.87, "PBE0-D3(BJ)": 0.79}, "products": {"r²SCAN+rVV10": -2.02, "r²SCAN": -1.93, "rev-vdW-DF2": -1.98, "PBE0-D3(BJ)": -2.18}}, "barrier_eV": {"r²SCAN+rVV10": 0.95, "r²SCAN": 0.94, "rev-vdW-DF2": 1.01, "PBE0-D3(BJ)": 0.95}, "r²SCAN+rVV10": {"zero-point_energies_to_add_eV": {"before the top": 0.06, "top": 0.12, "products": 0.26}, "top's_imaginary_wavenumber_with_the_rest_of_the_film_held_per_cm": 1185, "bare_film": {"M's_neighbours_Å": "N 1.71, N 1.71, C 1.77", "X's_neighbours_Å": "B 1.42, Si 1.77, Si 1.87", "angles_at_X_from_M_degrees": [110, 117], "distances_Å": {"M–X": 1.77}, "Bader_charges": {"M": 2.78, "X": -2.62}, "gap_at_Γ_eV": {"r²SCAN+rVV10": 2.67, "PBE0-D3(BJ)": 4.09}}, "before the top": {"distances_Å": {"M–X": 1.77, "M–Y": 3.43, "Y–H": 0.75, "X–H": 4.01}, "Bader_charges": {"M": 2.78, "X": -2.62, "Y": -0.02, "H": 0.0}, "Y's_neighbours_Å": "H 0.75", "gap_at_Γ_eV": {"r²SCAN+rVV10": 2.65, "PBE0-D3(BJ)": 4.08}}, "top": {"distances_Å": {"M–X": 1.84, "M–Y": 1.65, "Y–H": 1.01, "X–H": 1.61}, "Bader_charges": {"M": 2.93, "X": -2.47, "Y": -0.43, "H": 0.19}, "other_bonds_changed": {"made": {"Si(M)–H(H)": 1}}, "gap_at_Γ_eV": {"r²SCAN+rVV10": 2.62, "PBE0-D3(BJ)": 4.06}}, "products": {"distances_Å": {"M–X": 1.9, "M–Y": 1.48, "Y–H": 2.69, "X–H": 1.11}, "Bader_charges": {"M": 2.88, "X": -2.07, "Y": -0.66, "H": 0.04}, "Y's_neighbours_Å": "Si 1.48", "other_bonds_changed": {"made": {"B–N": 1}}, "gap_at_Γ_eV": {"r²SCAN+rVV10": 2.51, "PBE0-D3(BJ)": 3.91}}, "atoms_about_M_at_the_top_Å": "Si(M) 0.00 0.00 0.00; H(Y) -1.08 0.71 -1.02; H(H) -1.10 -0.28 -1.27; N -0.97 -0.07 1.41; N 1.30 1.11 0.08; C(X) -0.14 -1.54 -0.99; B 0.45 -1.44 -2.29; B -0.63 0.76 2.57; Si 2.11 1.30 -1.52; Si -2.00 -1.48 1.61; Si -0.11 -3.18 -0.02; N 0.95 1.58 -2.87; N -1.34 -3.02 1.16; N 1.36 -3.24 0.83; N 0.87 -1.18 -3.53; H -3.47 -0.65 -1.48; N -3.77 0.24 -1.09", "rates": {"25 °C": {"log10_prefactor_per_s": 10.2, "log10_rate_once_there_per_s": -5.8, "log10_rate_at_1_bar_per_s": -8.3, "its_range_over_the_methods": [-9.9, -7.9], "free_energy_of_reaction_eV": -1.44}, "400 °C": {"log10_prefactor_per_s": 10.1, "log10_rate_once_there_per_s": 3.0, "log10_rate_at_1_bar_per_s": -0.2, "its_range_over_the_methods": [-1.0, -0.1], "free_energy_of_reaction_eV": -0.91}, "900 °C": {"log10_prefactor_per_s": 9.9, "log10_rate_once_there_per_s": 5.8, "log10_rate_at_1_bar_per_s": 2.5, "its_range_over_the_methods": [2.1, 2.6], "free_energy_of_reaction_eV": -0.19}}}}, {"cell": 1, "atoms_M_and_X": [10, 103], "chosen_for": "being typical", "outcome": "The path has one saddle. The products' lowest form is 1.98 eV under the path's own end.", "over_the_free_gas_and_the_bare_film_eV": {"before the top": {"r²SCAN+rVV10": -0.19, "r²SCAN": -0.08, "rev-vdW-DF2": -0.2, "PBE0-D3(BJ)": -0.21}, "top": {"r²SCAN+rVV10": 3.38, "r²SCAN": 3.49, "rev-vdW-DF2": 3.29, "PBE0-D3(BJ)": 3.34}, "products": {"r²SCAN+rVV10": 0.66, "r²SCAN": 0.77, "rev-vdW-DF2": 0.62, "PBE0-D3(BJ)": 0.6}}, "barrier_eV": {"r²SCAN+rVV10": 3.57, "r²SCAN": 3.57, "rev-vdW-DF2": 3.5, "PBE0-D3(BJ)": 3.55}, "r²SCAN+rVV10": {"zero-point_energies_to_add_eV": {"before the top": 0.06, "top": 0.17, "products": 0.27}, "top's_imaginary_wavenumber_with_the_rest_of_the_film_held_per_cm": 830, "bare_film": {"M's_neighbours_Å": "N 1.72, N 1.77, N 1.80, C 1.90", "X's_neighbours_Å": "B 1.55, B 1.59, Si 1.82, Si 1.90", "angles_at_X_from_M_degrees": [99, 107, 119], "distances_Å": {"M–X": 1.9}, "Bader_charges": {"M": 3.0, "X": -2.74}, "gap_at_Γ_eV": {"r²SCAN+rVV10": 2.67, "PBE0-D3(BJ)": 4.09}}, "before the top": {"distances_Å": {"M–X": 1.9, "M–Y": 5.17, "Y–H": 0.75, "X–H": 5.72}, "Bader_charges": {"M": 3.0, "X": -2.74, "Y": -0.05, "H": 0.04}, "Y's_neighbours_Å": "H 0.75", "gap_at_Γ_eV": {"r²SCAN+rVV10": 2.67, "PBE0-D3(BJ)": 4.09}}, "top": {"distances_Å": {"M–X": 2.66, "M–Y": 1.6, "Y–H": 0.97, "X–H": 1.44}, "Bader_charges": {"M": 3.01, "X": -2.44, "Y": -0.4, "H": 0.05}, "other_bonds_changed": {"made": {"Si(M)–H(H)": 1}}, "gap_at_Γ_eV": {"r²SCAN+rVV10": 2.66, "PBE0-D3(BJ)": 4.09}}, "products": {"distances_Å": {"M–X": 3.47, "M–Y": 1.43, "Y–H": 3.18, "X–H": 1.11}, "Bader_charges": {"M": 3.0, "X": -2.07, "Y": -0.68, "H": 0.06}, "Y's_neighbours_Å": "Si 1.43", "gap_at_Γ_eV": {"r²SCAN+rVV10": 2.63, "PBE0-D3(BJ)": 4.06}}, "atoms_about_M_at_the_top_Å": "Si(M) 0.00 0.00 0.00; H(Y) -0.25 1.58 0.11; H(H) 0.71 1.47 0.24; N -0.43 0.20 -1.64; N 1.01 -1.44 -0.15; N -1.16 0.01 1.35; B -0.03 -2.48 -0.30; B -1.28 -0.85 -2.11; C(X) 2.10 1.51 0.63; B -2.59 -0.36 1.09; C -0.97 -2.32 -1.55; B 3.03 0.47 0.07; Si -0.72 1.01 2.83; B 1.71 1.61 2.10; N 0.45 2.31 2.44; N 3.37 -0.64 0.92; N 0.33 3.46 -0.87; N 3.32 0.38 -1.34; Si 1.95 3.08 -0.23; Si 2.62 -0.78 2.44; N 2.34 0.78 3.10; Si -1.01 3.69 -1.85; B 0.36 4.40 0.21; N 1.65 4.30 0.87; N 3.19 3.27 -1.36", "rates": {"25 °C": {"log10_prefactor_per_s": 9.6, "log10_rate_once_there_per_s": -50.8, "log10_rate_at_1_bar_per_s": -52.4, "its_range_over_the_methods": [-54.3, -50.9], "free_energy_of_reaction_eV": 1.24}, "400 °C": {"log10_prefactor_per_s": 10.0, "log10_rate_once_there_per_s": -16.8, "log10_rate_at_1_bar_per_s": -19.7, "its_range_over_the_methods": [-20.5, -19.0], "free_energy_of_reaction_eV": 1.75}, "900 °C": {"log10_prefactor_per_s": 9.9, "log10_rate_once_there_per_s": -5.4, "log10_rate_at_1_bar_per_s": -8.6, "its_range_over_the_methods": [-9.1, -8.2], "free_energy_of_reaction_eV": 2.44}}}}, {"cell": 1, "atoms_M_and_X": [15, 104], "chosen_for": "a low top", "outcome": "The path has one saddle. M and X stay bonded in the products.", "over_the_free_gas_and_the_bare_film_eV": {"before the top": {"r²SCAN+rVV10": -0.18, "r²SCAN": -0.07, "rev-vdW-DF2": -0.19, "PBE0-D3(BJ)": -0.21}, "top": {"r²SCAN+rVV10": 1.35, "r²SCAN": 1.45, "rev-vdW-DF2": 1.35, "PBE0-D3(BJ)": 1.35}, "products": {"r²SCAN+rVV10": 0.3, "r²SCAN": 0.39, "rev-vdW-DF2": 0.33, "PBE0-D3(BJ)": 0.27}}, "barrier_eV": {"r²SCAN+rVV10": 1.53, "r²SCAN": 1.52, "rev-vdW-DF2": 1.55, "PBE0-D3(BJ)": 1.56}, "r²SCAN+rVV10": {"zero-point_energies_to_add_eV": {"before the top": 0.06, "top": 0.06, "products": 0.23}, "top's_imaginary_wavenumber_with_the_rest_of_the_film_held_per_cm": 1322, "film_relaxed_lower_by_eV": 0.04, "bare_film": {"M's_neighbours_Å": "N 1.73, N 1.73, N 1.75, C 1.82", "X's_neighbours_Å": "B 1.48, Si 1.79, Si 1.82", "angles_at_X_from_M_degrees": [106, 133], "distances_Å": {"M–X": 1.82}, "Bader_charges": {"M": 3.04, "X": -2.58}, "gap_at_Γ_eV": {"r²SCAN+rVV10": 2.5, "PBE0-D3(BJ)": 3.95}}, "before the top": {"distances_Å": {"M–X": 1.82, "M–Y": 4.6, "Y–H": 0.75, "X–H": 3.71}, "Bader_charges": {"M": 3.04, "X": -2.58, "Y": -0.02, "H": 0.01}, "Y's_neighbours_Å": "H 0.75", "other_bonds_changed": {"made": {"B–N": 1}}, "gap_at_Γ_eV": {"r²SCAN+rVV10": 2.52, "PBE0-D3(BJ)": 3.96}}, "top": {"distances_Å": {"M–X": 1.89, "M–Y": 1.92, "Y–H": 1.16, "X–H": 1.34}, "Bader_charges": {"M": 3.04, "X": -2.39, "Y": -0.49, "H": 0.2}, "other_bonds_changed": {"made": {"Si–C": 1, "B–N": 1}}, "gap_at_Γ_eV": {"r²SCAN+rVV10": 2.34, "PBE0-D3(BJ)": 3.71}}, "products": {"distances_Å": {"M–X": 1.98, "M–Y": 1.55, "Y–H": 2.27, "X–H": 1.11}, "Bader_charges": {"M": 2.98, "X": -2.04, "Y": -0.7, "H": 0.06}, "Y's_neighbours_Å": "Si 1.55", "other_bonds_changed": {"made": {"Si–C": 1, "B–N": 1}}, "gap_at_Γ_eV": {"r²SCAN+rVV10": 2.69, "PBE0-D3(BJ)": 4.23}}, "atoms_about_M_at_the_top_Å": "Si(M) 0.00 0.00 0.00; N -1.10 0.26 1.32; N 0.03 -1.45 -0.97; N 1.44 -0.30 1.02; H(H) -0.67 1.37 -1.02; C(X) 0.57 1.68 -0.62; H(Y) -1.46 0.53 -1.12; H -0.91 -1.67 -1.31; B 1.57 0.39 2.30; B 1.08 -2.27 -1.54; Si 2.77 -1.00 0.27; Si 0.96 2.71 0.84; B 1.39 2.04 -1.82; N -0.59 3.10 1.63; N 1.16 2.05 -3.26; N 2.77 2.78 -1.48; H -3.18 2.58 -1.31; N 1.73 4.23 0.36", "rates": {"25 °C": {"log10_prefactor_per_s": 11.6, "log10_rate_once_there_per_s": -14.3, "log10_rate_at_1_bar_per_s": -16.2, "its_range_over_the_methods": [-18.0, -16.2], "free_energy_of_reaction_eV": 0.84}, "400 °C": {"log10_prefactor_per_s": 11.0, "log10_rate_once_there_per_s": -0.4, "log10_rate_at_1_bar_per_s": -3.5, "its_range_over_the_methods": [-4.3, -3.5], "free_energy_of_reaction_eV": 1.34}, "900 °C": {"log10_prefactor_per_s": 10.7, "log10_rate_once_there_per_s": 4.2, "log10_rate_at_1_bar_per_s": 0.8, "its_range_over_the_methods": [0.4, 0.8], "free_energy_of_reaction_eV": 2.02}}}}, {"cell": 2, "atoms_M_and_X": [14, 98], "chosen_for": "being typical", "outcome": "The path has one saddle. The products' lowest form is 0.09 eV under the path's own end.", "over_the_free_gas_and_the_bare_film_eV": {"before the top": {"r²SCAN+rVV10": 2.1, "r²SCAN": 2.21, "rev-vdW-DF2": 2.06, "PBE0-D3(BJ)": 1.92}, "top": {"r²SCAN+rVV10": 2.94, "r²SCAN": 3.05, "rev-vdW-DF2": 2.98, "PBE0-D3(BJ)": 2.83}, "products": {"r²SCAN+rVV10": 1.41, "r²SCAN": 1.51, "rev-vdW-DF2": 1.53, "PBE0-D3(BJ)": 1.24}}, "barrier_eV": {"r²SCAN+rVV10": 0.84, "r²SCAN": 0.84, "rev-vdW-DF2": 0.92, "PBE0-D3(BJ)": 0.91}, "r²SCAN+rVV10": {"zero-point_energies_to_add_eV": {"before the top": 0.26, "top": 0.19, "products": 0.31}, "top's_imaginary_wavenumber_with_the_rest_of_the_film_held_per_cm": 1174, "bare_film": {"M's_neighbours_Å": "N 1.76, N 1.82, C 1.83, C 1.90", "X's_neighbours_Å": "B 1.58, B 1.63, Si 1.90, Si 1.91", "angles_at_X_from_M_degrees": [95, 115, 130], "distances_Å": {"M–X": 1.9}, "Bader_charges": {"M": 2.88, "X": -2.61}, "gap_at_Γ_eV": {"r²SCAN+rVV10": 2.74, "PBE0-D3(BJ)": 4.3}}, "before the top": {"distances_Å": {"M–X": 1.93, "M–Y": 1.92, "Y–H": 0.74, "X–H": 2.04}, "Bader_charges": {"M": 2.9, "X": -2.6, "Y": 0.0, "H": -0.1}, "Y's_neighbours_Å": "H 0.74", "gap_at_Γ_eV": {"r²SCAN+rVV10": 2.63, "PBE0-D3(BJ)": 4.18}}, "top": {"distances_Å": {"M–X": 2.27, "M–Y": 1.61, "Y–H": 0.96, "X–H": 1.45}, "Bader_charges": {"M": 2.94, "X": -2.41, "Y": -0.44, "H": 0.1}, "other_bonds_changed": {"made": {"Si(M)–H(H)": 1}}, "gap_at_Γ_eV": {"r²SCAN+rVV10": 2.31, "PBE0-D3(BJ)": 3.74}}, "products": {"distances_Å": {"M–X": 2.87, "M–Y": 1.45, "Y–H": 3.3, "X–H": 1.09}, "Bader_charges": {"M": 2.9, "X": -1.93, "Y": -0.67, "H": -0.04}, "Y's_neighbours_Å": "Si 1.45", "gap_at_Γ_eV": {"r²SCAN+rVV10": 2.71, "PBE0-D3(BJ)": 4.28}}, "atoms_about_M_at_the_top_Å": "Si(M) 0.00 0.00 0.00; H(Y) -1.27 0.30 -0.96; H(H) -1.08 -0.64 -1.02; N -1.00 0.88 1.15; N 0.96 1.05 -1.09; C 1.34 -0.93 0.86; C(X) -0.36 -1.88 -1.21; B 1.94 1.68 -0.17; B 2.12 0.27 1.50; B -2.44 0.83 0.81; Si 2.80 -0.82 -0.36; Si 0.82 -1.28 -2.54; Si 0.29 1.56 -2.59; B -0.70 -3.13 -0.34; N -3.06 1.28 -0.40; N -1.20 2.24 -2.20; N -1.64 -2.85 0.78; B -1.76 -2.14 -1.96; N -0.09 0.05 -3.41; Si -2.77 1.70 -2.07; N -3.09 -1.96 -1.36; N -2.97 0.12 -2.84; B -3.67 -0.68 -1.77; Si -1.73 -0.62 -3.90; N -1.66 -2.28 -3.39; N 0.83 -2.53 -3.70; N -0.66 -4.49 -0.80; B -0.44 -3.08 -3.66", "rates": {"25 °C": {"log10_prefactor_per_s": 14.1, "log10_rate_once_there_per_s": -0.2, "log10_rate_at_1_bar_per_s": -45.4, "its_range_over_the_methods": [-47.1, -43.5], "free_energy_of_reaction_eV": 2.03}, "400 °C": {"log10_prefactor_per_s": 13.5, "log10_rate_once_there_per_s": 7.2, "log10_rate_at_1_bar_per_s": -16.6, "its_range_over_the_methods": [-17.4, -15.8], "free_energy_of_reaction_eV": 2.55}, "900 °C": {"log10_prefactor_per_s": 13.3, "log10_rate_once_there_per_s": 9.7, "log10_rate_at_1_bar_per_s": -6.9, "its_range_over_the_methods": [-7.3, -6.4], "free_energy_of_reaction_eV": 3.26}}}}], "run_times": ["r²SCAN+rVV10 relaxation of the film alone, in VASP, 3 runs (124 atoms): 231 to 258 s each on 16 vCPUs (AMD EPYC, Intel Xeon).", "a search for the reaction's paths with the learned potential PET-MAD and D3(BJ), 3 runs (126 atoms): 7,709 to 12,435 s each on 8 vCPUs (AMD EPYC, Intel Xeon).", "r²SCAN+rVV10 search for the saddle and its two sides, in VASP, with the learned potential PET-MAD choosing the steps, 5 runs (126 atoms): 918 to 1,631 s each on 16 vCPUs (AMD EPYC, Intel Xeon).", "r²SCAN+rVV10 relaxation of the products, in VASP, with the learned potential PET-MAD choosing the steps, 5 runs (126 atoms): 164 to 272 s each on 16 vCPUs (AMD EPYC).", "single points in r²SCAN+rVV10, then rev-vdW-DF2, then r²SCAN, then PBE0-D3(BJ), in VASP, 19 runs (2 to 126 atoms): 162 to 1,525 s each on 16 vCPUs (AMD EPYC, Intel Xeon).", "r²SCAN+rVV10 vibrations of the reacting atoms, by finite differences, in VASP, 20 runs (124 to 126 atoms): 596 to 1,671 s each on 16 vCPUs (AMD EPYC, Intel Xeon).", "r²SCAN+rVV10 single points with no spin, opposed spins and as a triplet, in VASP, 10 runs (126 atoms): 372 to 700 s each on 16 vCPUs (AMD EPYC).", "r²SCAN+rVV10 relaxation of the film once the gas is taken out, in VASP, with the learned potential PET-MAD choosing the steps, 6 runs (124 atoms): 134 to 350 s each on 16 vCPUs (AMD EPYC, Intel Xeon).", "r²SCAN+rVV10 relaxation and vibrations of the free gas, in VASP (2 atoms): 198 s on 16 vCPUs (AMD EPYC)."]}